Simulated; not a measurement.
{"formula": "Y2ScZrSb4", "space_group": "P2/m", "property": "relaxed structure and formation energy", "method": {"name": "r²SCAN+rVV10", "program": "dft"}, "notes": ["A learned potential took the relaxation's first steps, and DFT finished it. No distortion of lower symmetry was looked for, except any that an order of spins or orbitals brings, so the crystal may be unstable against one.", "The values with spin–orbit coupling rest on a further run, with no atom moved. All the others leave it out.", "The hull is built from a list of measured and predicted phases of these elements, in the same method. Most of those were relaxed by a learned potential and then loosely by DFT, which in a few left the potential's cell as it was.", "In our tests the cohesive energies of 22 transition metals missed by 0.4 eV per atom on average, and a compound carries its elements' errors in proportion.", "The states at the Fermi level are averaged over about 0.1 eV.", "A label such as Y1 counts that element's sites, in the structure's order.", "Our list of phases has no other structure of this formula, so none was compared."], "structure": {"cell": {"a": 7.345, "b": 4.236, "c": 7.36, "beta": 109.28}, "sites": [["Y", "1a", 0, 0, 0], ["Y", "1e", 0.5, 0.5, 0], ["Sc", "1f", 0, 0.5, 0.5], ["Zr", "1g", 0.5, 0, 0.5], ["Sb", "2m", 0.2448, 0, 0.7349], ["Sb", "2n", 0.2544, 0.5, 0.2645]], "relaxed_in": "r²SCAN+rVV10", "before_relaxation": {"source": "a calculated one from the Alexandria database", "space_group": "P2/m", "cell": {"a": 7.375, "b": 4.26, "c": 7.393, "beta": 109.34}, "sites": [["Y", "1a", 0, 0, 0], ["Y", "1e", 0.5, 0.5, 0], ["Sc", "1f", 0, 0.5, 0.5], ["Zr", "1g", 0.5, 0, 0.5], ["Sb", "2m", 0.2445, 0, 0.7347], ["Sb", "2n", 0.2542, 0.5, 0.2645]]}}, "values": {"formation_energy_eV_per_atom": -1.166, "energy_above_hull_meV_per_atom": 28, "cohesive_energy_eV_per_atom": 4.92, "band_gap_eV": 0.0, "states_at_fermi_level_per_eV_per_atom": 0.29, "unenhanced_sommerfeld_coefficient_mJ_per_K2_per_mol_of_atoms": 0.69, "density_g_per_cm3": 6.15, "volume_Å3_per_atom": 27.02, "magnetic_order": "none", "formation_energy_with_spin_orbit_eV_per_atom": -1.168, "band_gap_with_spin_orbit_eV": 0.0, "states_at_fermi_level_with_spin_orbit_per_eV_per_atom": 0.3, "dimensions_of_bonding": 3, "is_polar": false, "nearest_neighbours_Å": {"Sc–Sb": 2.94, "Zr–Sb": 2.94, "Y–Sb": 3.06}, "neighbours": {"Y1": "6 Sb at 3.06 Å [octahedron]", "Y2": "6 Sb at 3.06 Å [octahedron]", "Sc": "6 Sb at 2.94 Å [octahedron]", "Zr": "6 Sb (2 at 2.94 and 4 at 2.95 Å) [octahedron]", "Sb1": "1 Zr at 2.94 Å, 2 Sc at 2.94 Å and 3 Y at 3.06 Å", "Sb2": "1 Sc at 2.94 Å, 2 Zr at 2.95 Å and 3 Y at 3.06 Å"}, "lowest_mixture_of_other_formulas": [{"formula": "YSb", "space_group": "Fm-3m", "share_of_atoms": 0.5, "formation_energy_eV_per_atom": -1.405, "structure_is_from": "the Materials Project"}, {"formula": "ScSb", "space_group": "Fm-3m", "share_of_atoms": 0.25, "formation_energy_eV_per_atom": -1.13, "structure_is_from": "the Materials Project"}, {"formula": "ZrSb", "space_group": "P2_13", "share_of_atoms": 0.25, "formation_energy_eV_per_atom": -0.836, "structure_is_from": "the Materials Project"}], "energy_above_that_mixture_meV_per_atom": 28}, "notes_on_the_results": {"notes": ["The formation energy is relative to hcp Y (ferromagnetic in r²SCAN+rVV10, unlike the real metal; the moments lower that metal by about 40 meV per Y atom), hcp Sc (ferromagnetic in r²SCAN+rVV10, unlike the real metal; the moments lower that metal by about 40 meV per Sc atom), ω-Zr (lower in r²SCAN+rVV10 than its usual form) and rhombohedral Sb.", "No lower state came from starting with parallel or opposed spins."], "on_the_method": {"known_error": "On compounds with a large volume per atom in our tests, it missed measured formation enthalpies by 0.06 eV per atom and volumes by 1.7% on average. Its competing phases and elements may have used any of our builds. Put on one zero, their energies agreed within 0.13 meV per atom in nine of ten, but about one magnetic run in fifty ended in another state."}}, "run_times": {"relaxation_and_ground_state": ["The learned potential PET-MAD, first guess at the structure, which DFT may not use (8 atoms): 12 s on 4 vCPUs (AMD EPYC).", "r²SCAN+rVV10 single point, 3 runs (8 atoms): from 9 s (144 k-points, light settings) to 14 s (160 k-points, light settings) on 4 vCPUs (AMD EPYC), summing to 35 s.", "r²SCAN+rVV10 single point, 8 runs: from 8 s (8 atoms, 144 k-points, spin-polarised, light settings) to 16 s (16 atoms, 72 k-points, spin-polarised, light settings) on 16 vCPUs (AMD EPYC), summing to 94 s.", "r²SCAN+rVV10 relaxation, 2 runs (8 atoms, 4 steps): 6 s (168 k-points) and 18 s (384 k-points) on 16 vCPUs (AMD EPYC).", "r²SCAN+rVV10 single point with band energies (8 atoms, 224 k-points, bands at 299 k-points): 12 s on 16 vCPUs (AMD EPYC).", "r²SCAN+rVV10 single point with density of states (8 atoms, 96 k-points, 768-point k-mesh for the density of states): 14 s on 16 vCPUs (AMD EPYC).", "r²SCAN+rVV10+SOC single point with density of states (8 atoms, 96 k-points, 768-point k-mesh for the density of states): 34 s on 16 vCPUs (AMD EPYC).", "Together these used 51 vCPU-minutes."]}}